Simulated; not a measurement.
{"material": "amorphous Ta₀.₉Nb₀.₁O₂.₁₄N₀.₂₄ on monolayer WSe₂", "family": "amorphous insulators on monolayer channels", "design": {"channel": "WSe2", "host": "Ta", "guest": "Nb", "share": 0.1, "nitrogen": 0.1}, "what": "one periodic stack of amorphous Ta₀.₉Nb₀.₁O₂.₁₄N₀.₂₄ and monolayer WSe₂, with two interfaces", "formula": "Nb4Ta31W12H8N9O78Se24", "method": "A stack is periodic, with one perfect trigonal prismatic sheet of 12 formula units between the two faces of a film of the insulator. The film was melted and quenched alone by the learned potential PET-MAD, with every mass set to 25 u, and four hydrogens on each face, which extra anions balance (two H₂O in an oxide). Restraints kept it within 21 Å, the anions apart, and each hydrogen on an anion near its face. That potential, with D3's dispersion, laid the sheet on the film and set the stack's height. Then r²SCAN+rVV10 relaxed its atoms for up to about eight steps at Γ, and r²SCAN at one other k-point lined up the sheet and the film's middle by the potentials at their atoms. The insulator's edges are medians over 6 cells of the glass alone, which PET-MAD quenched and r²SCAN relaxed. They are from PBE0 with 1/ε∞ of exact exchange, in one snapshot of PET-MAD's zero-point and 300 K vibrations. The sheet is cut from the 2H crystal, as r²SCAN+rVV10 relaxes that. Its edges are the free sheet's in HSE06, each moved as spin–orbit coupling moves r²SCAN's. The code is our DFT code, but for the crystal, the spin–orbit shifts and the glass's ε∞, which are VASP's.", "check_against_measurements": {"summary": "This method failed its check, against 20 barriers for holes by photoemission on MoS₂ and WS₂ of one or more layers. A change of insulator was 1.31 eV off (root mean square), where 0.5 was allowed and predicting no change gives 1.28. The values were 1.0 eV off, and the worst, one each of TiO₂ and ZnO, 2.5 eV. Three changes of channel on silica were 0.95 eV off, against 0.57. Six conduction edges by internal photoemission were from 0.4 eV too low to 1.4 eV too high. These figures are from before hydrogen was tethered to the anions in the melt. The channel's gap, which the barrier for electrons subtracts, is unchecked, as are the density, the permittivity and the bonds.", "properties": {}}, "caveats": ["The barriers rest on the dipoles of the film's faces, which the potential and the assumed amount of hydrogen set, and the standard errors leave that out. The potential feels no long-range field, and nothing keeps a film unpolarised. So a stack's barriers are for the film's middle, between faces whose own can differ by 2 eV. An insulator that is grown on a sheet may meet it quite differently, and its screening of the sheet's gap isn't included.", "A stack has a gap if r²SCAN gives it over 0.3 eV at its one k-point. The others are averaged in, and the mean is unsound if they are the majority.", "By our own rule, a cell is partly crystallised if its cations' strongest Bragg peak is over half a perfect crystal's. Glassy ones have 0.15 to 0.4 of it, and some lie between.", "The hybrid's gaps of these glasses can miss those of real films by about 2 eV either way. Silica's is 9.9 eV against a measured 8.9 (Afanas'ev and Stesmans, 2000).", "The quick quench leaves defects in some films, such as molecules of water, or silicon with under four anions."], "this_stack": {"electron_barrier_ev": -0.221, "hole_barrier_ev": 3.046, "r2scan_gap_at_one_k_point_ev": 1.043}, "mean_of_all_stacks": {"electron_barrier_ev": 0.077, "hole_barrier_ev": 2.743, "percent_with_a_gap": 87.5}, "partly_crystallised": false, "strongest_bragg_peak_of_the_cations": 0.28, "closest_pair_across_without_hydrogen": {"atoms": "Se–O", "angstrom": 2.92}, "hydrogens_on_no_anion": 0, "oxygens_with_two_or_more_hydrogens": 2, "quench_ps": 14.4, "structure_from_learned_potential": {"lattice_angstrom": [[11.424, 0.0, 0.0], [-5.712, 9.894, 0.0], [0.0, 0.0, 26.115]], "sites_fractional": [["W", 0.1738, 0.6661, 0.0607], ["Se", 0.8403, 0.3331, 0.9967], ["Se", 0.8415, 0.3326, 0.1242], ["W", 0.3413, 0.0003, 0.0611], ["Se", 0.0076, 0.6664, 0.9969], ["Se", 0.0076, 0.6671, 0.1244], ["W", 0.1742, 0.1664, 0.0602], ["Se", 0.8411, 0.8317, 0.9958], ["Se", 0.8407, 0.8339, 0.1236], ["W", 0.3407, 0.4991, 0.0604], ["Se", 0.0085, 0.1666, 0.9958], ["Se", 0.0059, 0.1649, 0.1228], ["W", 0.5061, 0.8313, 0.0595], ["Se", 0.1745, 0.5002, 0.9965], ["Se", 0.1732, 0.4985, 0.1239], ["W", 0.508, 0.3345, 0.0618], ["Se", 0.176, 0.0001, 0.9972], ["Se", 0.1737, 0.0, 0.1243], ["W", 0.6744, 0.6663, 0.0602], ["Se", 0.3421, 0.3329, 0.997], ["Se", 0.3391, 0.3327, 0.1246], ["W", 0.8408, 0.9987, 0.0589], ["Se", 0.5072, 0.665, 0.9963], ["Se", 0.5074, 0.6663, 0.1237], ["W", 0.6748, 0.1669, 0.0608], ["Se", 0.3394, 0.8332, 0.9969], ["Se", 0.3411, 0.8327, 0.1241], ["W", 0.841, 0.4998, 0.0608], ["Se", 0.5089, 0.1693, 0.9989], ["Se", 0.5084, 0.1666, 0.125], ["W", 0.0074, 0.8333, 0.0603], ["Se", 0.6739, 0.4989, 0.9971], ["Se", 0.6754, 0.5016, 0.1249], ["W", 0.0073, 0.3327, 0.0599], ["Se", 0.6728, 0.9999, 0.9961], ["Se", 0.6738, 0.9968, 0.122], ["Ta", 0.6343, 0.5846, 0.3329], ["Ta", 0.9721, 0.5079, 0.7595], ["O", 0.4876, 0.1577, 0.4875], ["Ta", 0.2912, 0.8152, 0.439], ["Ta", 0.4564, 0.7818, 0.3213], ["Ta", 0.9886, 0.0262, 0.4093], ["O", 0.4136, 0.291, 0.6255], ["O", 0.8424, 0.8903, 0.4531], ["O", 0.4401, 0.1913, 0.8222], ["O", 0.6644, 0.3354, 0.5983], ["O", 0.4498, 0.2467, 0.7222], ["O", 0.7428, 0.7933, 0.6655], ["O", 0.817, 0.6953, 0.3166], ["O", 0.9668, 0.4987, 0.6876], ["O", 0.2129, 0.307, 0.6053], ["Ta", 0.7167, 0.8177, 0.8073], ["Ta", 0.3038, 0.1579, 0.772], ["O", 0.0148, 0.3658, 0.5071], ["O", 0.4536, 0.9086, 0.4803], ["O", 0.8016, 0.761, 0.854], ["O", 0.0106, 0.055, 0.6593], ["O", 0.2472, 0.0404, 0.6543], ["O", 0.3009, 0.2053, 0.5213], ["O", 0.2186, 0.9718, 0.768], ["O", 0.1759, 0.8057, 0.5987], ["Ta", 0.2648, 0.8203, 0.7625], ["Ta", 0.645, 0.8536, 0.617], ["O", 0.8514, 0.3541, 0.7963], ["O", 0.0877, 0.3666, 0.3341], ["Ta", 0.1071, 0.5286, 0.361], ["Ta", 0.8016, 0.1657, 0.8158], ["Ta", 0.3733, 0.36, 0.5588], ["O", 0.5523, 0.6024, 0.3924], ["O", 0.391, 0.9075, 0.8174], ["O", 0.0049, 0.8753, 0.3852], ["O", 0.1835, 0.18, 0.8167], ["Ta", 0.597, 0.0129, 0.7065], ["O", 0.9331, 0.7107, 0.6647], ["O", 0.5206, 0.4246, 0.2951], ["Nb", 0.0843, 0.2243, 0.2926], ["O", 0.191, 0.5876, 0.6222], ["O", 0.3511, 0.7117, 0.7545], ["O", 0.0001, 0.2608, 0.8448], ["O", 0.1591, 0.1221, 0.436], ["O", 0.5859, 0.9188, 0.5618], ["O", 0.9634, 0.422, 0.413], ["N", 0.7397, 0.024, 0.657], ["O", 0.864, 0.852, 0.7518], ["Ta", 0.7873, 0.671, 0.7107], ["Ta", 0.6131, 0.1007, 0.2795], ["Ta", 0.3502, 0.1643, 0.4506], ["Ta", 0.4053, 0.2333, 0.3076], ["O", 0.4129, 0.8097, 0.3886], ["O", 0.8006, 0.646, 0.5116], ["O", 0.8554, 0.5915, 0.7569], ["O", 0.9821, 0.0849, 0.343], ["O", 0.7851, 0.3909, 0.495], ["O", 0.6097, 0.9699, 0.3245], ["Ta", 0.1836, 0.5136, 0.4955], ["O", 0.2727, 0.6308, 0.3174], ["O", 0.4057, 0.0303, 0.9085], ["O", 0.9201, 0.5554, 0.5819], ["Ta", 0.113, 0.2811, 0.7757], ["N", 0.2388, 0.1964, 0.287], ["O", 0.9176, 0.1455, 0.4371], ["Ta", 0.8549, 0.2574, 0.4624], ["Ta", 0.4957, 0.075, 0.8511], ["Ta", 0.1986, 0.1799, 0.6545], ["N", 0.2135, 0.2416, 0.7221], ["N", 0.9284, 0.1452, 0.7534], ["O", 0.6314, 0.187, 0.6813], ["Ta", 0.0051, 0.7409, 0.3396], ["Ta", 0.747, 0.4685, 0.5462], ["Ta", 0.4214, 0.5274, 0.4479], ["O", 0.4075, 0.97, 0.7134], ["O", 0.7789, 0.9916, 0.8358], ["O", 0.4186, 0.8674, 0.263], ["N", 0.3233, 0.4828, 0.5199], ["O", 0.1071, 0.674, 0.7916], ["Nb", 0.544, 0.0413, 0.5284], ["O", 0.225, 0.4241, 0.2475], ["O", 0.774, 0.8542, 0.5652], ["O", 0.6866, 0.1573, 0.871], ["O", 0.5617, 0.6843, 0.4848], ["O", 0.1888, 0.767, 0.6918], ["O", 0.2702, 0.9645, 0.4413], ["N", 0.7246, 0.2666, 0.309], ["O", 0.2024, 0.6906, 0.4947], ["O", 0.3884, 0.543, 0.6993], ["Nb", 0.3148, 0.9252, 0.6411], ["O", 0.1157, 0.8278, 0.29], ["O", 0.6407, 0.0988, 0.7752], ["O", 0.6933, 0.4723, 0.3719], ["O", 0.729, 0.1448, 0.5133], ["O", 0.6663, 0.4945, 0.6804], ["N", 0.4731, 0.8389, 0.6559], ["O", 0.6228, 0.6432, 0.7573], ["Ta", 0.7948, 0.385, 0.3644], ["N", 0.2556, 0.53, 0.4273], ["O", 0.401, 0.1867, 0.3771], ["O", 0.0596, 0.9411, 0.8784], ["O", 0.4428, 0.0336, 0.5903], ["O", 0.6695, 0.9066, 0.7437], ["Ta", 0.7425, 0.7682, 0.5034], ["O", 0.3124, 0.4464, 0.8002], ["O", 0.4951, 0.6528, 0.6039], ["Ta", 0.4324, 0.6048, 0.7705], ["O", 0.0966, 0.4354, 0.7592], ["O", 0.5563, 0.6966, 0.3042], ["N", 0.9625, 0.5415, 0.3293], ["O", 0.5334, 0.7253, 0.8278], ["O", 0.5598, 0.4498, 0.5429], ["O", 0.1428, 0.7181, 0.3894], ["O", 0.7174, 0.1049, 0.2239], ["O", 0.9729, 0.1747, 0.2404], ["O", 0.7245, 0.2359, 0.4127], ["Ta", 0.0425, 0.6396, 0.6357], ["Ta", 0.5704, 0.3111, 0.664], ["O", 0.4116, 0.3619, 0.443], ["Ta", 0.8563, 0.9914, 0.7045], ["O", 0.4581, 0.1272, 0.2684], ["Nb", 0.3653, 0.6453, 0.6484], ["H", 0.2457, 0.504, 0.268], ["H", 0.8155, 0.1332, 0.2264], ["H", 0.3264, 0.8464, 0.2567], ["H", 0.1941, 0.4366, 0.2145], ["H", 0.0904, 0.0221, 0.8576], ["H", 0.036, 0.3321, 0.8699], ["H", 0.8981, 0.8111, 0.8634], ["H", 0.1403, 0.9368, 0.8851]]}, "structure_after_r2scan": {"lattice_angstrom": [[11.424, 0.0, 0.0], [-5.712, 9.894, 0.0], [0.0, 0.0, 26.115]], "sites_fractional": [["W", 0.2284, 0.669, 0.0629], ["Se", 0.8945, 0.3342, 0.999], ["Se", 0.8954, 0.3344, 0.1272], ["W", 0.3951, 0.0016, 0.063], ["Se", 0.0613, 0.668, 0.9991], ["Se", 0.0616, 0.668, 0.1272], ["W", 0.2283, 0.1683, 0.0629], ["Se", 0.8943, 0.8334, 0.9988], ["Se", 0.8945, 0.8349, 0.1272], ["W", 0.3957, 0.5009, 0.0629], ["Se", 0.0618, 0.1679, 0.9985], ["Se", 0.0615, 0.1672, 0.1266], ["W", 0.561, 0.834, 0.0626], ["Se", 0.2284, 0.5016, 0.9992], ["Se", 0.2282, 0.5012, 0.1261], ["W", 0.5617, 0.3349, 0.0634], ["Se", 0.2273, 0.0007, 0.9997], ["Se", 0.2281, 0.0016, 0.1271], ["W", 0.7283, 0.6681, 0.0631], ["Se", 0.3956, 0.3343, 0.9989], ["Se", 0.3944, 0.3343, 0.1272], ["W", 0.8953, 0.0007, 0.0624], ["Se", 0.5617, 0.6676, 0.9988], ["Se", 0.5613, 0.668, 0.1269], ["W", 0.7288, 0.168, 0.0634], ["Se", 0.3947, 0.8354, 0.9987], ["Se", 0.3954, 0.8352, 0.1269], ["W", 0.8951, 0.501, 0.0632], ["Se", 0.5631, 0.1691, 0.9999], ["Se", 0.5615, 0.1679, 0.1272], ["W", 0.0606, 0.8342, 0.0633], ["Se", 0.7282, 0.5011, 0.9993], ["Se", 0.7287, 0.5016, 0.1272], ["W", 0.0609, 0.3336, 0.0628], ["Se", 0.728, 0.0014, 0.9987], ["Se", 0.7288, 0.9996, 0.1262], ["Ta", 0.6166, 0.5859, 0.3399], ["Ta", 0.9616, 0.5036, 0.7521], ["O", 0.473, 0.1602, 0.489], ["Ta", 0.2702, 0.8093, 0.4437], ["Ta", 0.4412, 0.7881, 0.3266], ["Ta", 0.9711, 0.0258, 0.4077], ["O", 0.3952, 0.2803, 0.6205], ["O", 0.8138, 0.8823, 0.4452], ["O", 0.4269, 0.1908, 0.8186], ["O", 0.6485, 0.3258, 0.5928], ["O", 0.4336, 0.2422, 0.717], ["O", 0.7374, 0.7944, 0.6599], ["O", 0.7993, 0.6946, 0.3216], ["O", 0.966, 0.5002, 0.6798], ["O", 0.202, 0.3093, 0.6035], ["Ta", 0.704, 0.8142, 0.8029], ["Ta", 0.2911, 0.156, 0.7687], ["O", 0.0013, 0.3782, 0.5113], ["O", 0.4328, 0.9108, 0.4845], ["O", 0.7897, 0.7602, 0.8495], ["O", 0.9977, 0.0549, 0.6546], ["O", 0.2282, 0.0341, 0.6535], ["O", 0.265, 0.1754, 0.5242], ["O", 0.2045, 0.9704, 0.7628], ["O", 0.16, 0.8098, 0.5949], ["Ta", 0.253, 0.8186, 0.7602], ["Ta", 0.6416, 0.8567, 0.6113], ["O", 0.8344, 0.3466, 0.7854], ["O", 0.0772, 0.3712, 0.3389], ["Ta", 0.0906, 0.5303, 0.3656], ["Ta", 0.7866, 0.1634, 0.8118], ["Ta", 0.3519, 0.3458, 0.5525], ["O", 0.5255, 0.5844, 0.4001], ["O", 0.3677, 0.907, 0.8173], ["O", 0.9971, 0.8796, 0.3852], ["O", 0.1691, 0.1773, 0.8135], ["Ta", 0.5838, 0.0062, 0.702], ["O", 0.9204, 0.7105, 0.6585], ["O", 0.5119, 0.4327, 0.2995], ["Nb", 0.0732, 0.2324, 0.2945], ["O", 0.1858, 0.5887, 0.5971], ["O", 0.3424, 0.716, 0.7556], ["O", 0.9851, 0.2661, 0.8399], ["O", 0.142, 0.1214, 0.4342], ["O", 0.5748, 0.922, 0.5598], ["O", 0.9482, 0.4222, 0.4157], ["N", 0.7293, 0.0243, 0.6539], ["O", 0.8498, 0.8465, 0.7471], ["Ta", 0.7699, 0.6649, 0.7054], ["Ta", 0.5847, 0.0995, 0.2811], ["Ta", 0.3277, 0.16, 0.4524], ["Ta", 0.3972, 0.2396, 0.3108], ["O", 0.3996, 0.8136, 0.3936], ["O", 0.7744, 0.6426, 0.5087], ["O", 0.8426, 0.5866, 0.7489], ["O", 0.9629, 0.0887, 0.3431], ["O", 0.7662, 0.3924, 0.4897], ["O", 0.5915, 0.978, 0.3279], ["Ta", 0.1676, 0.5309, 0.5149], ["O", 0.258, 0.636, 0.323], ["O", 0.4021, 0.0421, 0.9085], ["O", 0.9027, 0.5529, 0.5771], ["Ta", 0.1011, 0.2796, 0.7728], ["N", 0.2301, 0.2078, 0.2933], ["O", 0.9112, 0.1482, 0.4417], ["Ta", 0.8475, 0.2606, 0.464], ["Ta", 0.4817, 0.0762, 0.8499], ["Ta", 0.187, 0.1798, 0.6511], ["N", 0.1998, 0.2394, 0.7187], ["N", 0.9173, 0.1426, 0.7492], ["O", 0.6161, 0.1817, 0.6781], ["Ta", 0.9872, 0.7387, 0.3415], ["Ta", 0.7272, 0.4658, 0.5419], ["Ta", 0.3928, 0.5317, 0.4559], ["O", 0.3933, 0.9637, 0.7099], ["O", 0.7635, 0.9877, 0.8305], ["O", 0.4024, 0.8721, 0.2672], ["N", 0.3095, 0.4872, 0.5277], ["O", 0.0913, 0.67, 0.7852], ["Nb", 0.5325, 0.0504, 0.5289], ["O", 0.2115, 0.4304, 0.2525], ["O", 0.7712, 0.8679, 0.5589], ["O", 0.6758, 0.1584, 0.8662], ["O", 0.5388, 0.6941, 0.4877], ["O", 0.1804, 0.7563, 0.6856], ["O", 0.2542, 0.9632, 0.4434], ["N", 0.6763, 0.269, 0.3134], ["O", 0.1749, 0.7024, 0.5013], ["O", 0.3625, 0.5492, 0.691], ["Nb", 0.298, 0.9234, 0.6394], ["O", 0.0953, 0.8214, 0.2911], ["O", 0.6263, 0.09, 0.7706], ["O", 0.6841, 0.4787, 0.3807], ["O", 0.7182, 0.1512, 0.5147], ["O", 0.6519, 0.4884, 0.6737], ["N", 0.4597, 0.8282, 0.652], ["O", 0.6073, 0.6379, 0.7488], ["Ta", 0.7746, 0.3843, 0.368], ["N", 0.2378, 0.5527, 0.4409], ["O", 0.3906, 0.2015, 0.3821], ["O", 0.0443, 0.9332, 0.8776], ["O", 0.4345, 0.0371, 0.5927], ["O", 0.6569, 0.9006, 0.7387], ["Ta", 0.7223, 0.7698, 0.499], ["O", 0.3045, 0.4417, 0.7928], ["O", 0.5057, 0.6579, 0.5987], ["Ta", 0.4192, 0.6023, 0.7635], ["O", 0.0869, 0.434, 0.7538], ["O", 0.5435, 0.7028, 0.3143], ["N", 0.9437, 0.5368, 0.3325], ["O", 0.5208, 0.7156, 0.822], ["O", 0.5411, 0.4418, 0.5422], ["O", 0.1236, 0.7191, 0.3919], ["O", 0.6986, 0.1158, 0.2274], ["O", 0.9641, 0.1821, 0.242], ["O", 0.7171, 0.2282, 0.4124], ["Ta", 0.0266, 0.6438, 0.6294], ["Ta", 0.5541, 0.303, 0.6582], ["O", 0.3781, 0.3582, 0.4585], ["Ta", 0.8471, 0.99, 0.7009], ["O", 0.426, 0.1181, 0.2702], ["Nb", 0.3581, 0.6426, 0.6335], ["H", 0.2291, 0.5114, 0.2716], ["H", 0.795, 0.1401, 0.229], ["H", 0.3111, 0.8538, 0.2604], ["H", 0.1982, 0.4442, 0.2167], ["H", 0.0854, 0.0137, 0.8564], ["H", 0.0179, 0.272, 0.8743], ["H", 0.8844, 0.8094, 0.8621], ["H", 0.1183, 0.933, 0.8955]]}, "definitions": "The barrier for holes is the channel's valence edge less the insulator's, and that for electrons is the insulator's conduction edge less the channel's. By our own rule, the glass's valence edge passes over one filled level for every 20 anions, which in oxides usually puts it 0.2 to 0.7 eV under the highest, and with nitrogen can put it further. Its conduction edge passes over up to as many empty levels that are spread over fewer than ten atoms.", "run_times": ["r²SCAN and HSE06 on the channel in our DFT code, 2 runs (3 to 12 atoms): 24 to 45 s each on 16 vCPUs (AMD EPYC, Intel Xeon).", "melt, quench and vibrations of the glass with PET-MAD, 6 runs (98 atoms): 1,876 to 2,404 s each on 4 vCPUs (AMD EPYC).", "r²SCAN relaxation of the glass in our DFT code, 6 runs (98 atoms): 237 to 510 s each on 16 vCPUs (AMD EPYC, Intel Xeon).", "levels of the glass in our DFT code, once with HSE06 and twice with dielectric-dependent PBE0, 6 runs (98 atoms): 251 to 741 s each on 16 vCPUs (AMD EPYC, Intel Xeon).", "melt and quench of the film with PET-MAD, 16 runs (130 atoms): 997 to 2,521 s each on 4 vCPUs (AMD EPYC, Intel Xeon).", "relaxation of the sheet on the film with PET-MAD and D3, 16 runs (166 atoms): 310 to 931 s each on 4 vCPUs (AMD EPYC, Intel Xeon).", "r²SCAN+rVV10 relaxation of the stack in our DFT code, 16 runs (166 atoms): 125 to 437 s each on 16 vCPUs (AMD EPYC, Intel Xeon)."]}